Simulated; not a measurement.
{"formula": "Mo2S3", "space_group": "P2_1/m", "property": "a structure, formation energy and energy above competing phases from up to four learned potentials", "method": {"name": "a look by learned potentials, starting from the crystal as relaxed in r²SCAN", "program": "UPET 0.3.1; MACE 0.3.16; ASE 3.30", "run_in": "the learned potential PET-OMATPES", "as_run": ["Learned potentials relaxed the crystal again, with its symmetry kept, so the structure and all values here come from their relaxations and not from DFT's. They give no moments and no gap. This is PET-OMATPES's structure."], "in_general": "Up to four learned potentials, and not DFT, relax the crystal, its elements and its likeliest competing phases: PET-MAD 1.6 and PET-OMATPES, which learned r²SCAN, and PET-OMat and MACE-MPA-0, which learned PBE. The first that suits it gives the values. None has dispersion or tells magnetic orders apart. For nine in ten dense, nonmagnetic crystals, volume was within 1% of r²SCAN's, and energy above competing phases within 25 meV per atom. ASE relaxes each structure, and our own scripts compare their energies. A gas is taken as a solid, with a fixed correction to r²SCAN's gas in the potentials that learned that functional.", "caveats": ["The ground state's runs didn't search the filling of the open d or f shell, so a state of lower energy, perhaps with a gap, may have been missed."]}, "notes": ["potential | learned from | space group | volume (Å³ per atom) | formation energy (eV per atom) | height above the lowest mixture (meV per atom)", "Fixed settings of the potentials' relaxations of a crystal and its competing phases, unless a run says otherwise: BFGS moves the atoms and the cell together, in steps of up to 0.15 Å, until the forces are under 0.003 eV/Å or ten energies in a row lie within 0.04 meV per atom. It stops after 300 steps, or fewer in a cell of over 20 atoms, and has then settled only if its energy moved by under 2 meV per atom in the last fifth of those steps."], "caution": "Some of these results are doubtful; see the notes after them.", "structure": {"cell": {"a": 6.138, "b": 3.208, "c": 8.693, "beta": 102.66}, "sites": [["Mo", "2e", 0.1072, 0.25, 0.1233], ["Mo", "2e", 0.3147, 0.25, 0.511], ["S", "2e", 0.5043, 0.25, 0.3043], ["S", "2e", 0.7266, 0.25, 0.0142], ["S", "2e", 0.9706, 0.25, 0.6578]], "relaxed_in": "r²SCAN", "starting_structure": "a measured one from the Crystallography Open Database"}, "values": {"volume_in_a_learned_potential_at_its_own_relaxed_structure_in_Å³_per_atom": 16.66, "formation_energy_in_a_learned_potential_at_its_own_relaxed_structures_in_eV_per_atom": -0.808, "energy_above_competing_phases_in_a_learned_potential_at_its_own_relaxed_structures_in_meV_per_atom": 62}, "notes_on_the_results": {"notes": ["Learned potentials relaxed the crystal again, with its symmetry kept, so the structure and all values here come from their relaxations and not from DFT's. They give no moments and no gap. This is PET-OMATPES's structure.", "Relaxed Mo₂S₃: space group P2_1/m, 10 atoms in the primitive cell, 16.66 Å³ per atom, 5.74 g/cm³", "{\"group\": \"P2_1/m\", \"cell\": {\"a\": 6.125, \"b\": 3.206, \"c\": 8.692, \"beta\": 102.49}, \"sites\": [[\"Mo\", \"2e\", 0.1077, 0.25, 0.1243], [\"Mo\", \"2e\", 0.315, 0.25, 0.51], [\"S\", \"2e\", 0.5079, 0.25, 0.3041], [\"S\", \"2e\", 0.7278, 0.25, 0.0143], [\"S\", \"2e\", 0.9693, 0.25, 0.6573]]}", "Neighbours: Mo1 has 6 S at 2.32 to 2.61 Å and 4 Mo (2 at 2.78 and 2 at 3.21 Å) [MoS₆ octahedron, uneven bonds, angles 76 to 107°]. Mo2 has 6 S at 2.35 to 2.70 Å and 4 Mo (2 at 2.81 and 2 at 3.21 Å) [MoS₆ octahedron, uneven bonds, angles 76 to 107°]. S1 has 4 Mo (1 at 2.35, 2 at 2.37 and 1 at 2.61 Å). S2 has 3 Mo (1 at 2.32 and 2 at 2.36 Å). S3 has 5 Mo (2 at 2.57, 2 at 2.60 and 1 at 2.70 Å).", "PET-OMATPES | r²SCAN | P2_1/m | 16.66 | −0.808 | 62", "PET-OMat | PBE | P2_1/m | 16.66 | −0.697 | 97", "MACE-MPA-0 | PBE | P2_1/m | 16.69 | −0.689 | 90", "Each potential's energies are on its own scale. It relaxed the elements too, and the listed phases that were likeliest to compete: 4 compounds of other formulas. In PET-OMATPES the energy above these competing phases is 62 meV per atom, which is the height above the mixture.", "PET-MAD is left out, since it learned from calculations without spin. Given the above, the following numbers count as no result, and can be far off. PET-MAD gave a volume of 16.70 Å³ per atom, a formation energy of −0.812 eV per atom and a height of 63 meV per atom above the lowest mixture.", "In PET-OMATPES and PET-MAD, the lowest mixture is 90% MoS₂ (from the Materials Project, space group R3m) and 10% elemental Mo (space group Im-3m), by atoms. In PET-OMat, it is 90% MoS₂ (from the Materials Project, space group P-6m2) and 10% elemental Mo (space group Im-3m), by atoms. In MACE-MPA-0, it is 90% MoS₂ (from the Materials Project, space group P6_3/mmc) and 10% elemental Mo (space group Im-3m), by atoms.", "Relaxing the crystal took 12 steps in PET-OMATPES (from PET-MAD's result), 19 steps in PET-OMat and 15 steps in MACE-MPA-0."]}, "run_times": {"this_calculation": ["The learned potentials MACE-MPA-0, PET-MAD, PET-OMat and PET-OMATPES, relaxation in each, 9 runs: from 24 s (1 atom) to 1.9 min (32 atoms) on 4 vCPUs, summing to 5.7 min."]}}